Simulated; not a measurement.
{"formula": "Ag3AsS3", "space_group": "R3c", "property": "phonon spectrum", "method": {"name": "harmonic phonons by finite displacements in r²SCAN", "program": "Our DFT code for the forces and phonopy 4.13 for the interpolation, with our own scripts for the force constants and sums", "known_error": "In our tests of r²SCAN, 11 of 136 crystals with a measured structure had an imaginary mode, and in 7 crystals whose lowest mode was at 20i to 73i cm⁻¹, VASP's lay within 9 cm⁻¹ of it."}, "notes": ["The LO–TO splitting is from Born charges and ε∞ found by perturbation theory in our DFT code with r²SCAN.", "The zone's boundary is listed only where a wave doubles the cell.", "A negative frequency is an imaginary one.", "Wavevectors q are in the reciprocal axes of the conventional cell. After ≡ comes the shortest equivalent one.", "The remaining notes are on the crystal's structure and ground state.", "r²SCAN puts Cu's and Ag's filled d levels too high, so such a compound's gap is typically 0.6 to 1.1 eV too narrow, and can close."], "caution": "Some of these results are doubtful; see the notes after them.", "structure": {"cell": {"a": 10.733, "c": 9.138}, "sites": [["Ag", "18b", 0.0374, 0.4135, 0], ["As", "6a", 0, 0, 0.1167], ["S", "18b", 0.2155, 0.0996, 0.9971]], "relaxed_in": "r²SCAN", "starting_structure": "a measured one from the Crystallography Open Database"}, "values": {"has_imaginary_modes": true, "most_imaginary_frequency_cm-1": -18, "most_imaginary_at": "q = (1/3, 1/3, 0)", "highest_frequency_cm-1": 363, "optical_frequencies_at_gamma_cm-1": [9, 9, 17, 31, 32, 32, 38, 38, 41, 44, 44, 44, 57, 64, 64, 103, 103, 122, 122, 145, 152, 191, 231, 231, 231, 232, 232, 261, 261, 274, 274, 278, 278, 322, 322, 333, 333, 356, 363], "frequencies_at_zone_boundary_cm-1": {"q = (0, 1/2, 1) ≡ (1/2, 1/2, 0)": [-6, 16, 18, 24, 26, 28, 30, 31, 34, 38, 40, 41, 48, 52, 63, 64, 68, 73, 100, 107, 114, 119, 132, 134, 206, 212, 229, 232, 238, 245, 260, 267, 268, 272, 280, 282, 322, 325, 328, 335, 362, 363], "q = (1/2, 0, 1/2)": [5, 5, 23, 23, 27, 27, 30, 30, 34, 34, 37, 37, 47, 47, 55, 55, 68, 68, 106, 106, 118, 118, 139, 139, 214, 214, 221, 221, 246, 246, 258, 258, 276, 276, 281, 281, 325, 325, 332, 332, 362, 362], "q = (0, 0, 3/2) ≡ (0, 1, 1/2)": [18, 18, 18, 18, 23, 23, 38, 38, 38, 38, 41, 41, 60, 60, 60, 60, 77, 77, 114, 114, 114, 114, 114, 114, 218, 218, 218, 218, 248, 248, 270, 270, 270, 270, 274, 274, 327, 327, 327, 327, 362, 362]}, "dispersion_cm-1": {"(ζ, 0, 0)": {"ζ = 0": [0, 0, 0, 9, 16, 17, 31, 32, 32, 38, 39, 41, 43, 44, 48, 57, 64, 64, 103, 104, 122, 122, 145, 152, 191, 231, 231, 231, 232, 233, 261, 270, 274, 274, 278, 278, 322, 331, 333, 344, 356, 363], "ζ = 1/2*": [-19, 10, 20, 23, 27, 28, 30, 31, 34, 36, 39, 41, 49, 50, 55, 60, 64, 66, 106, 108, 115, 117, 136, 142, 207, 211, 229, 231, 237, 243, 261, 268, 272, 272, 277, 282, 323, 328, 329, 337, 360, 363], "ζ = 3/4*": [-14, 12, 22, 25, 27, 28, 30, 31, 36, 37, 39, 41, 52, 53, 59, 62, 67, 71, 103, 106, 118, 119, 130, 133, 208, 210, 231, 232, 238, 241, 259, 262, 274, 275, 277, 283, 323, 325, 329, 334, 361, 362], "ζ = 3/2": [-6, 16, 18, 24, 26, 28, 30, 31, 34, 38, 40, 41, 48, 52, 63, 64, 68, 73, 100, 107, 114, 119, 132, 134, 206, 212, 229, 232, 238, 245, 260, 267, 268, 272, 280, 282, 322, 325, 328, 335, 362, 363]}, "(ζ, ζ, 0)": {"ζ = 0": [0, 0, 0, 9, 16, 17, 31, 32, 32, 38, 39, 41, 43, 44, 48, 57, 64, 64, 103, 104, 122, 122, 145, 152, 191, 231, 231, 231, 232, 233, 261, 270, 274, 274, 278, 278, 322, 331, 333, 344, 356, 363], "ζ = 1/3": [-18, 10, 22, 24, 27, 29, 30, 31, 33, 38, 38, 42, 47, 52, 57, 62, 66, 68, 104, 110, 111, 119, 133, 141, 206, 212, 227, 232, 238, 245, 262, 267, 269, 272, 277, 283, 323, 325, 330, 337, 361, 363], "ζ = 1/2": [-6, 16, 18, 24, 26, 28, 30, 31, 34, 38, 40, 41, 48, 52, 63, 64, 68, 73, 100, 107, 114, 119, 132, 134, 206, 212, 229, 232, 238, 245, 260, 267, 268, 272, 280, 282, 322, 325, 328, 335, 362, 363]}, "(0, 0, ζ)": {"ζ = 0": [0, 0, 0, 9, 9, 17, 32, 32, 33, 38, 38, 41, 44, 44, 49, 57, 64, 64, 103, 103, 122, 122, 145, 152, 192, 231, 231, 231, 232, 232, 261, 261, 274, 274, 278, 283, 322, 322, 333, 333, 361, 363], "ζ = 1/4*": [-6, -6, 17, 19, 19, 20, 32, 32, 34, 37, 37, 39, 45, 45, 49, 59, 63, 63, 103, 103, 122, 122, 142, 150, 196, 223, 223, 232, 239, 239, 259, 259, 275, 275, 279, 283, 322, 322, 334, 334, 361, 363], "ζ = 3/4*": [11, 13, 13, 27, 27, 30, 30, 31, 36, 36, 37, 39, 52, 52, 58, 62, 62, 66, 100, 100, 126, 126, 130, 134, 210, 210, 220, 239, 242, 242, 254, 254, 279, 279, 279, 281, 323, 323, 333, 333, 362, 362], "ζ = 3/2": [18, 18, 18, 18, 23, 23, 38, 38, 38, 38, 41, 41, 60, 60, 60, 60, 77, 77, 114, 114, 114, 114, 114, 114, 218, 218, 218, 218, 248, 248, 270, 270, 270, 270, 274, 274, 327, 327, 327, 327, 362, 362]}}, "density_of_states": {"bin_width_cm-1": 20, "percent_of_modes": [5, 20, 10, 6, 1, 8, 5, 1, 0, 0, 5, 5, 5, 11, 2, 0, 9, 0, 5], "percent_imaginary": 2.1}, "mean_frequency_cm-1": null, "zero_point_energy_meV_per_atom": null, "vibrational_entropy_J_per_K_mol_atoms": null, "isochoric_heat_capacity_J_per_K_mol_atoms": null}, "measured": ["The measured standard entropy is 43.39 J/(K·mol of atoms), at 298 K (assessed by Robie and Hemingway, U.S. Geological Survey Bulletin 2131, 1995).", "The measured highest infrared-active phonon that isn't an LO mode is 364 cm⁻¹, at liquid-nitrogen temperature, by infrared spectroscopy, on a powder in a CsI pellet (Soptrajanov et al., Neues Jahrbuch für Mineralogie, Abhandlungen, 1993).", "A measured entropy includes any share of the spins and of the conduction electrons, and what expansion adds, which a value at a fixed volume leaves out.", "A measured frequency includes anharmonicity, which a harmonic one leaves out, and a mode that the measurement doesn't see can lie higher."], "ground_state": {"method": "r²SCAN", "program": "our DFT code", "energy_above_hull_meV_per_atom": 0, "magnetic_order": "none"}, "notes_on_the_results": {"notes": ["The force constants are from frozen waves at 4 distinct wavevectors, on a superlattice that is at least 13 Å across. One more wave was calculated, where the interpolation was imaginary.", "There are imaginary modes at 2 of the 5 wavevectors that were calculated. The lowest calculated mode is 18i cm⁻¹ at q = (1/3, 1/3, 0). It has 86% of its kinetic energy on Ag. Ag moves furthest. So the crystal would probably distort at 0 K, unless zero-point motion prevents it. Heat can make such a structure stable, which harmonic phonons can't show.", "The optical frequencies at Γ are without the shift of the longitudinal modes, which takes none above the highest.", "The sums over the modes don't count as values, since they need every mode to be real. With every imaginary mode, which is 2.1% of all, taken as a real one of the same size, the sums over the zone give a mean frequency of 153 cm⁻¹, a zero-point energy of 28.5 meV per atom, and at 298 K an entropy of 44.3 and a heat capacity of 23.3 J/(K·mol of atoms). The lowest gap in the spectrum runs from 77 to 97 cm⁻¹.", "The dispersion's lines are in the reciprocal axes of the conventional cell, and run from Γ up to the wave that doubles the primitive cell. A point with * is interpolated, which is least sure for the lowest branches, and can make a real mode imaginary. At ζ = 0 the longitudinal modes have their shift for that direction. A mode with * that lies below the lowest calculated one may be the interpolation's own error. Here the interpolation may well make the lowest modes too soft."]}, "run_times": {"this_property": ["Our DFT code, r²SCAN single point, 2 runs (14 atoms): 35 s (128 k-points) and 41 s (120 k-points) on 4 vCPUs (AMD EPYC).", "Our DFT code, r²SCAN single point, 107 runs: from 20 s (14 atoms, 128 k-points) to 3.4 min (42 atoms, 40 k-points) on 16 vCPUs, summing to 2.2 h.", "Our DFT code, r²SCAN DFPT permittivity and Born charges with their ground state (14 atoms, 54 k-points, further k-points of its own for the field's response): 28 s on 16 vCPUs (AMD EPYC).", "phonopy, phonon spectrum and thermal properties from given force constants (14 atoms): 2 s on 4 vCPUs (AMD EPYC).", "phonopy, phonon density of states from given force constants (14 atoms): 2 s on 4 vCPUs (AMD EPYC).", "phonopy, phonon dispersion from given force constants (14 atoms): 1 s on 4 vCPUs (AMD EPYC).", "Together these used 36 vCPU-hours."]}}